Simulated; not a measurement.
{"formula": "Ba2LuSbO6", "space_group": "Fm-3m", "property": "surface energy and band edges", "of": {"face": "(1 0 0)", "terminations": ["O, with 2 Ba at 0.10 Å beneath it as cut", "LuSbO4, with O at 1.99 Å beneath it as cut"]}, "method": {"name": "r²SCAN on a slab, with HSE06 for the band edges that are marked so", "program": "dft", "known_error": "In our tests on ten faces, ionisation energies were on average 0.4 eV off in HSE06 and 0.8 in r²SCAN, and up to 1.1 and 1.7 too low (MgO), and seven faces' affinities 0.3 and 0.4 eV off on average, and up to 0.9 and 1.2; the surface energy is untested."}, "notes": ["The band edges are the crystal's own, and leave out the face's states in the gap, which either side may hold.", "The cut breaks 22.9 Ba–O (2.96 Å), 2.9 Lu–O (2.19 Å) and 2.9 Sb–O (1.99 Å) bonds per nm², for the two new faces together.", "The slab's two sides differ, so its energy and stress are their means, and any pair of numbers is in the order of the terminations.", "The slab is bare and stoichiometric. A learned potential (PET-OMat) chose its cut and starting positions, from which r²SCAN relaxed it, with its middle held. A reconstruction may have been missed.", "The values leave out spin–orbit coupling.", "The remaining notes are on the crystal's structure and ground state.", "The gap in r²SCAN is typically 20 to 30% too narrow, by our tests."], "caution": "Some of these results are doubtful; see the notes after them.", "values": {"mean_surface_energy_J_per_m2": 1.2, "ionisation_energy_eV": [4.26, 5.84], "electron_affinity_eV": [-0.14, 1.44], "ionisation_energy_hse06_eV": [4.96, 6.47], "electron_affinity_hse06_eV": [-0.44, 1.07], "filled_surface_states_above_valence_top_eV": 0.49, "empty_surface_states_below_conduction_bottom_eV": 1.59, "mean_tensile_surface_stress_averaged_over_directions_N_per_m": 2.0, "outer_atoms_move_out_from_slab_middle_A": [{"O": -0.01}, {"Lu": -0.01, "Sb": -0.14, "O": -0.04}]}, "structure": {"cell": {"a": 8.365}, "sites": [["Ba", "8c", 0.25, 0.25, 0.25], ["Lu", "4a", 0, 0, 0], ["Sb", "4b", 0.5, 0.5, 0.5], ["O", "24e", 0.2617, 0, 0]], "relaxed_in": "r²SCAN", "starting_structure": "a calculated one from the Materials Project", "slab": {"atoms": 50, "thickness_A": 20.9, "surface_cell": {"a": 5.91, "b": 5.91, "gamma": 90.0}}}, "ground_state": {"method": "r²SCAN", "program": "dft", "energy_above_hull_meV_per_atom": 0, "magnetic_order": "none"}, "notes_on_the_results": {"notes": ["The lowest of the face's empty states lies only 1.45 eV under the lower of the two vacuum levels. If it's on that side, it may reach well outside the face.", "The remaining notes are on the crystal's structure and ground state.", "Learned potentials relaxed some other structures of this formula and put them higher, and DFT didn't calculate them, so one may still be lower."]}, "run_times": {"this_property": ["The learned potential PET-OMat, first guess at the structure, which DFT may not use (10 atoms): 11 s on 4 vCPUs (AMD EPYC).", "The learned potential PET-OMat, screening and relaxations of candidate slabs, 3 runs (at most 128 atoms): from 77 s (1 face) to 3.7 min (7 faces) on 16 vCPUs (AMD EPYC), summing to 6.6 min.", "r²SCAN single point, 9 runs: from 10 s (10 atoms, 96 k-points) to 82 s (50 atoms, 16 k-points, cell with vacuum) on 4 vCPUs (AMD EPYC), summing to 5.8 min.", "r²SCAN single point, 4 runs (cell with vacuum): from 17 s (60 atoms, 6 k-points) to 47 s (100 atoms, 8 k-points) on 16 vCPUs (AMD EPYC), summing to 1.9 min.", "r²SCAN relaxation in a fixed cell, 6 runs (cell with vacuum): from 13 s (30 atoms, 9 k-points, 5 steps) to 60 s (100 atoms, 6 k-points, 6 steps) on 16 vCPUs (AMD EPYC), summing to 3.0 min.", "r²SCAN single point with band energies, 3 runs (cell with vacuum): from 47 s (50 atoms, 16 k-points, bands at 17 k-points) to 1.9 min (100 atoms, 8 k-points, bands at 18 k-points) on 16 vCPUs (AMD EPYC), summing to 3.7 min.", "r²SCAN single point with band energies (10 atoms, 4×4×4 k-mesh, bands at 1 k-point): 7 s on 4 vCPUs (AMD EPYC).", "HSE06 single point with band energies (10 atoms, 4×4×4 k-mesh, bands at 1 k-point): 10 s on 16 vCPUs (AMD EPYC).", "HSE06 single point, 3 runs (cell with vacuum): from 36 s (30 atoms, 9 k-points) to 1.9 min (60 atoms, 6 k-points) on 16 vCPUs (AMD EPYC), summing to 3.1 min.", "Together these used 5.3 vCPU-hours.", "These runs were for 3 cuts of its faces together."]}}